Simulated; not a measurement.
{"formula": "Ag2TeSe", "space_group": "Cm", "property": "Seebeck coefficient against doping and temperature", "of": {"carriers": "electrons"}, "method": {"name": "Boltzmann equation at a constant relaxation time, on r²SCAN's bands with spin–orbit coupling and without rVV10", "program": "The DFT code and BoltzTraP2 26.3.1", "known_error": "In our tests on six undoped semimetals at 300 K, it had the wrong sign in four, and missed the measured coefficients by 9 to 177 μV/K. In later tests with the DFT code on ScAs and WSi₂, whose bands overlap by over 1 eV, it had the right signs, and missed their small coefficients by up to 7 μV/K. Our only test on a doped crystal whose bands overlap by over 0.1 eV in r²SCAN was Cu₃SbSe₄, which is really a semiconductor, and there it missed measured coefficients by up to 340 μV/K."}, "notes": ["Each mass is that of one parabolic band with as many electrons and the same conductivity or Seebeck coefficient. Those are of the electrons alone, and count the undoped crystal's own among them.", "The values without an axis are for grains of all orientations side by side. In so low a symmetry the axes are the conductivity's principal ones, which are found anew at each doping and temperature.", "While one sign of carrier conducts, the coefficient depends on how the relaxation time changes with energy, and not on its length. The second set of values has scattering in proportion to the density of states, which in doped crystals missed measurements by more, nearly always falling short, and sometimes had the wrong sign. Among undoped semimetals it had the measured sign in CoSi, NbP, NbAs, TaAs and ScAs, but on r²SCAN's bands not in Fe₂VAl.", "Doping only moves the Fermi level in the static crystal's bands, which is crude at 10²¹ per cm³. Phonon drag and polarons are left out, and whether the crystal can be so doped or so heated isn't calculated.", "The remaining notes are on the crystal's structure and ground state.", "r²SCAN+rVV10 puts Cu's and Ag's filled d levels too high, so such a compound's gap is typically 0.6 to 1.1 eV too narrow, and can close."], "caution": "Some of these results are doubtful; see the notes after them.", "values": {"net_doping_per_cm3": [1e+18, 1e+19, 1e+20, 1e+21], "seebeck_coefficient_microvolt_per_K": {"300 K": [-10, -10, -10, -10], "600 K": [-19, -19, -19, -22], "900 K": [-26, -26, -27, -33]}, "seebeck_coefficient_with_scattering_by_density_of_states_microvolt_per_K": {"300 K": [-7, -7, -6, -1], "600 K": [-13, -13, -12, -6], "900 K": [-16, -16, -16, -16]}, "seebeck_coefficient_by_axis_microvolt_per_K": {"best conducting": {"300 K": [-25, -25, -24, -20], "600 K": [-51, -51, -49, -41], "900 K": [-72, -72, -71, -62]}, "second": {"300 K": [12, 12, 12, 15], "600 K": [24, 24, 25, 28], "900 K": [37, 37, 37, 39]}, "third": {"300 K": [5, 5, 5, 7], "600 K": [13, 13, 13, 13], "900 K": [25, 25, 24, 18]}}, "conductivity_over_relaxation_time_1e18_per_ohm_m_s": {"300 K": [86, 86, 87, 100], "600 K": [86, 86, 88, 100], "900 K": [88, 88, 89, 100]}, "conductivity_over_relaxation_time_by_axis_1e18_per_ohm_m_s": {"best conducting": {"300 K": [140, 140, 150, 210], "600 K": [140, 140, 150, 210], "900 K": [150, 150, 150, 220]}, "second": {"300 K": [71, 71, 69, 55], "600 K": [71, 71, 69, 56], "900 K": [72, 72, 70, 57]}, "third": {"300 K": [44, 44, 44, 40], "600 K": [45, 45, 44, 40], "900 K": [46, 46, 45, 41]}}, "undoped_seebeck_coefficient_microvolt_per_K": {"300 K": -10, "600 K": -19, "900 K": -25}, "undoped_seebeck_coefficient_with_scattering_by_density_of_states_microvolt_per_K": {"300 K": -7, "600 K": -13, "900 K": -16}, "undoped_seebeck_coefficient_by_axis_microvolt_per_K": {"best conducting": {"300 K": -26, "600 K": -51, "900 K": -72}, "second": {"300 K": 12, "600 K": 24, "900 K": 37}, "third": {"300 K": 5, "600 K": 13, "900 K": 25}}, "undoped_conductivity_over_relaxation_time_1e18_per_ohm_m_s": {"300 K": 86, "600 K": 86, "900 K": 88}, "undoped_conductivity_over_relaxation_time_by_axis_1e18_per_ohm_m_s": {"best conducting": {"300 K": 140, "600 K": 140, "900 K": 150}, "second": {"300 K": 71, "600 K": 71, "900 K": 72}, "third": {"300 K": 44, "600 K": 45, "900 K": 46}}, "undoped_carriers_of_each_sign_per_cm3": {"300 K": 6.9e+20, "600 K": 7.2e+20, "900 K": 7.8e+20}, "fermi_level_above_the_conduction_band_bottom_eV": {"300 K": [0.3, 0.3, 0.32, 0.44], "600 K": [0.3, 0.3, 0.31, 0.43], "900 K": [0.3, 0.3, 0.31, 0.43]}, "conductivity_mass_in_electron_masses": {"300 K": [0.36, 0.36, 0.37, 0.45], "600 K": [0.38, 0.38, 0.39, 0.46], "900 K": [0.4, 0.4, 0.41, 0.48]}, "seebeck_mass_in_electron_masses": {"300 K": [0.78, 0.78, 0.77, 0.82], "600 K": [0.82, 0.82, 0.82, 0.88], "900 K": [0.86, 0.86, 0.86, 0.92]}, "highest_power_factor_over_relaxation_time_1e10_W_per_m_K2_s": {"300 K": 1.0, "600 K": 4.9, "900 K": 11}, "doping_at_that_power_factor_per_cm3": {"300 K": 1e+21, "600 K": 1e+21, "900 K": 1e+21}, "seebeck_coefficient_at_that_power_factor_microvolt_per_K": {"300 K": -10, "600 K": -22, "900 K": -33}, "overlap_of_these_bands_eV": 0.69}, "structure": {"cell": {"a": 8.129, "b": 4.551, "c": 5.925, "beta": 105.25}, "sites": [["Ag", "2a", 0, 0, 0], ["Ag", "2a", 0.1098, 0, 0.5674], ["Te", "2a", 0.343, 0, 0.0748], ["Se", "2a", 0.4321, 0, 0.5435]], "relaxed_in": "r²SCAN+rVV10", "starting_structure": "a calculated one from the Alexandria database"}, "ground_state": {"method": "r²SCAN+rVV10", "program": "dft", "energy_above_hull_meV_per_atom": 104, "magnetic_order": "none"}, "notes_on_the_results": {"notes": ["The undoped crystal's own electrons and holes change the coefficient by 10 μV/K or more up to 10²¹ per cm³ at 300 K, up to 10²¹ at 600 K and up to 10²¹ at 900 K, and the second set's often at heavier doping and lower temperature too. Those values hang on the overlap, and on giving electrons and holes the same relaxation time. r²SCAN can close a real gap. HSE06 gives these bands no gap.", "The bands have an overlap of 0.69 eV, against an overlap of 0.73 eV without spin–orbit coupling. A narrow gap or an overlap can change much with the method, and these results with it.", "Within 0.3 eV of their bottom, the conduction bands have minima at a point near k = (0.3, 0.09, −0.47) (4 valleys, in one spin–orbit branch) and at a point near k = (0.21, 0.21, −0.49) (4 valleys, in one spin–orbit branch, 0.11 eV higher). Here k is in the reciprocal axes of the conventional cell. Valleys with a barrier of under 15 meV between them count as one. Where the coupling parts the spins, a valley that is named for a point may lie beside it.", "BoltzTraP2 interpolated the bands from 639 k-points that symmetry leaves distinct, and misses further points in and around the overlap by about 10 meV.", "If the real crystal has a gap, even HSE06 may leave it too narrow or closed, since the structure was relaxed without one, which can move the bonds that set it.", "The undoped values hang on the overlap, and the coefficient above all on the assumption that electrons and holes have the same relaxation time.", "The highest power factor is sought among the dopings of 10¹⁷ to 10²¹ per cm³ that give the coefficient the carriers' own sign, and leave the Fermi level within 0.5 eV of the overlap. At 300, 600 and 900 K it is still rising at one of those limits. At 300, 600 and 900 K its coefficient is under 100 μV/K in size, so the carriers' own conduction of heat would leave a poor thermoelectric."]}, "run_times": {"this_property": ["r²SCAN single point (4 atoms, 100 k-points): 9 s on 4 vCPUs (AMD EPYC).", "r²SCAN single point (4 atoms, 2,160 k-points): 17 s on 16 vCPUs (AMD EPYC).", "r²SCAN single point with band energies, 2 runs (4 atoms, 450 k-points): 13 s (bands at 516 k-points) and 27 s (bands at 1,926 k-points) on 16 vCPUs (AMD EPYC).", "r²SCAN single point with band energies, 2 runs (4 atoms, 450 k-points): 16 s (bands at 41 k-points) and 16 s (bands at 37 k-points) on 4 vCPUs (AMD EPYC).", "r²SCAN+SOC single point with band energies, 3 runs (4 atoms, 486 k-points): from 27 s (bands at 114 k-points) to 49 s (bands at 266 k-points) on 16 vCPUs, summing to 1.9 min.", "BoltzTraP2, band interpolation and Boltzmann transport (4 atoms, 12 bands, 639 irreducible k-points): 12 s on 4 vCPUs (Intel Xeon).", "BoltzTraP2, band interpolation and search for valleys (4 atoms, 12 bands, 639 irreducible k-points): 7 s on 4 vCPUs (Intel Xeon).", "Together these used 50 vCPU-minutes."]}}